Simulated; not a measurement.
{"formula": "Mn2FeIr9", "space_group": "P4/mmm", "property": "relaxed structure and formation energy", "method": {"name": "r²SCAN", "program": "dft", "known_error": "On magnetic metals in our tests, it missed measured formation enthalpies by 0.08 eV per atom and volumes by 2% on average. Its competing phases and elements may have used any of our builds. Put on one zero, their energies agreed within 0.13 meV per atom in nine of ten, but about one magnetic run in fifty ended in another state."}, "notes": ["A learned potential took the relaxation's first steps, and DFT finished it. No distortion of lower symmetry was looked for, except any that an order of spins or orbitals brings, so the crystal may be unstable against one.", "The values with spin–orbit coupling rest on a further run, with no atom moved and the spins started along c. All the others leave it out.", "The hull is built from a list of measured and predicted phases of these elements, in the same method. Most of those were relaxed by a learned potential and then loosely by DFT, which in a few left the potential's cell as it was.", "In our tests the cohesive energies of 22 transition metals missed by 0.4 eV per atom on average, and a compound carries its elements' errors in proportion.", "The states at the Fermi level are averaged over about 0.1 eV.", "A label such as Ir1 counts that element's sites, in the structure's order.", "The formation energy is relative to antiferromagnetic δ-Mn (lower in r²SCAN than its usual form), ferromagnetic bcc Fe and fcc Ir.", "Our list of phases has no other structure of this formula, so none was compared.", "r²SCAN puts the magnetic metals Cr, Fe and Co too low in energy beside many of their compounds, so one that has been made can seem unstable, most of all where that element is among its competing phases. In our tests, the formation energies of CoSb, Co₂P, Zr₂Co, HfCo₂, FeGe, FeSi and Cr₃Si lay about 0.1 to 0.2 eV per atom above measured ones, but those of Pt's alloys with Cr or Fe (CrPt₃, FePt, FePt₃ and Fe₃Pt) lay about as far below.", "r²SCAN can give a metal moments that are too large, or that the real one lacks, and can choose the wrong order."], "structure": {"cell": {"a": 3.814, "c": 11.454}, "sites": [["Mn", "2g", 0, 0, 0.3322], ["Fe", "1a", 0, 0, 0], ["Ir", "1c", 0.5, 0.5, 0], ["Ir", "2e", 0, 0.5, 0.5], ["Ir", "2h", 0.5, 0.5, 0.3332], ["Ir", "4i", 0, 0.5, 0.1654]], "relaxed_in": "r²SCAN", "before_relaxation": {"source": "a calculated one from the Alexandria database", "space_group": "P4/mmm", "cell": {"a": 3.826, "c": 11.465}, "sites": [["Mn", "2g", 0, 0, 0.3342], ["Fe", "1a", 0, 0, 0], ["Ir", "1c", 0.5, 0.5, 0], ["Ir", "2e", 0, 0.5, 0.5], ["Ir", "2h", 0.5, 0.5, 0.3335], ["Ir", "4i", 0, 0.5, 0.1669]]}}, "values": {"formation_energy_eV_per_atom": -0.185, "energy_above_hull_meV_per_atom": 23, "cohesive_energy_eV_per_atom": 6.45, "band_gap_eV": 0.0, "states_at_fermi_level_per_eV_per_atom": 0.84, "unenhanced_sommerfeld_coefficient_mJ_per_K2_per_mol_of_atoms": 1.98, "density_g_per_cm3": 18.89, "volume_Å3_per_atom": 13.89, "magnetic_order": "antiferromagnetic", "kind_of_order_is_decided_in_this_method": true, "net_moment_μB_per_formula_unit": 0.0, "formation_energy_with_spin_orbit_eV_per_atom": -0.192, "band_gap_with_spin_orbit_eV": 0.0, "states_at_fermi_level_with_spin_orbit_per_eV_per_atom": 0.8, "dimensions_of_bonding": 3, "is_polar": false, "nearest_neighbours_Å": {"Fe–Ir": 2.69, "Ir–Ir": 2.69, "Mn–Ir": 2.7}, "neighbours": {"Mn": "12 Ir (8 at 2.70 and 4 at 2.71 Å) [cuboctahedron]", "Fe": "12 Ir (8 at 2.69 and 4 at 2.70 Å) [cuboctahedron]", "Ir1": "8 Ir at 2.69 Å and 4 Fe at 2.70 Å [cuboctahedron]", "Ir2": "8 Ir at 2.70 Å and 4 Mn at 2.71 Å [cuboctahedron]", "Ir3": "4 Mn at 2.70 Å and 8 Ir (4 at 2.70 and 4 at 2.71 Å) [cuboctahedron]", "Ir4": "2 Fe at 2.69 Å, 8 Ir (2 at 2.69, 4 at 2.70 and 2 at 2.71 Å) and 2 Mn at 2.70 Å [cuboctahedron]"}, "shortest_distances_of_other_pairs_Å": {"Mn–Fe": 3.81, "Mn–Mn": 3.81, "Fe–Fe": 3.81}, "lowest_mixture_of_other_formulas": [{"formula": "MnIr7", "space_group": "Fm-3m", "share_of_atoms": 0.667, "formation_energy_eV_per_atom": -0.144, "structure_is_from": "Alexandria"}, {"formula": "FeIr", "space_group": "Pm-3m", "share_of_atoms": 0.167, "formation_energy_eV_per_atom": -0.2, "structure_is_by_analogy": true}, {"formula": "MnIr", "space_group": "P4/mmm", "share_of_atoms": 0.167, "formation_energy_eV_per_atom": -0.471, "structure_is_by_analogy": true}], "energy_above_that_mixture_meV_per_atom": 23}, "run_times": {"relaxation_and_ground_state": ["The learned potential PET-OMat, first guess at the structure, which DFT may not use (12 atoms): 10 s on 4 vCPUs (Intel Xeon).", "r²SCAN single point (12 atoms, 50 k-points, spin-polarised): 30 s on 4 vCPUs (AMD EPYC).", "r²SCAN relaxation, 3 runs (spin-polarised): from 14 s (12 atoms, 256 k-points, 5 steps) to 70 s (24 atoms, 324 k-points, 4 steps) on 16 vCPUs (AMD EPYC), summing to 2.0 min.", "r²SCAN single point, 3 runs (12 atoms, 256 k-points, spin-polarised, light settings): 23 to 29 s each on 4 vCPUs (AMD EPYC), summing to 77 s.", "r²SCAN single point, 12 runs (spin-polarised): from 12 s (24 atoms, 128 k-points, light settings) to 37 s (24 atoms, 324 k-points) on 16 vCPUs (AMD EPYC), summing to 3.8 min.", "r²SCAN single point with band energies (24 atoms, 324 k-points, bands at 77 k-points, spin-polarised): 72 s on 16 vCPUs (AMD EPYC).", "r²SCAN single point with density of states (24 atoms, 98 k-points, 784-point k-mesh for the density of states, spin-polarised): 51 s on 16 vCPUs (AMD EPYC).", "r²SCAN+SOC single point with density of states (24 atoms, 98 k-points, 784-point k-mesh for the density of states): 2.6 min on 16 vCPUs (AMD EPYC).", "Together these used 2.9 vCPU-hours."]}}